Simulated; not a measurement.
{"formula": "Tl5Nb2S4Cl9", "space_group": "Immm", "property": "infrared spectrum", "method": {"name": "r²SCAN+rVV10, from the harmonic vibrations at Γ and the Born charges, with the response to a field in r²SCAN", "program": "dft", "known_error": "In our tests of r²SCAN on 200 measured infrared and Raman lines of 41 crystals, half of the frequencies were within 1.6% and nine in ten within 7%, soft ones worst, but no intensity was compared with a measurement."}, "notes": ["By symmetry, the optical modes are 9Ag + 5B1g + 6B2g + 7B3g, seen in Raman spectra alone; 9B1u + 9B2u + 8B3u, seen in infrared spectra alone; and 4Au, seen in neither.", "Only a few kinds of bond are examined in naming a mode's motion, so it may also stretch others.", "The lines are at their harmonic, transverse frequencies, and a negative one is imaginary. Stability away from Γ wasn't calculated. Intensities are areas, averaged over directions and for a mole of the formula as it's written. A relative one has the largest as 100, and is null where symmetry forbids the line. Brackets give the direction of the field that is absorbed. Only the main shares of the kinetic energy are given.", "The values leave out spin–orbit coupling.", "The remaining notes are on the crystal's structure and ground state.", "The gap in r²SCAN+rVV10 is typically 20 to 30% too narrow, by our tests."], "caution": "Some of these results are doubtful; see the notes after them.", "structure": {"cell": {"a": 6.939, "b": 9.411, "c": 15.686}, "sites": [["Tl", "2a", 0, 0, 0], ["Tl", "8l", 0, 0.2834, 0.3343], ["Nb", "4j", 0.5, 0, 0.4079], ["S", "8n", 0.2558, 0.3932, 0], ["Cl", "2b", 0, 0.5, 0.5], ["Cl", "8l", 0, 0.2343, 0.1379], ["Cl", "8m", 0.2525, 0, 0.2891]], "relaxed_in": "r²SCAN+rVV10", "starting_structure": "a calculated one from the Materials Project"}, "values": {"infrared_active_lines": 26, "strongest_line_cm-1": null, "as_calculated_for_the_unstable_structure": {"strongest_line_cm-1": 81, "its_intensity_km_per_mol": 312, "total_intensity_km_per_mol": 2559, "highest_polar_longitudinal_frequency_cm-1": 585, "lines": [{"frequency_cm-1": -46, "symmetry": "B3u (∥ a)", "relative_intensity": 17, "raman_active": false, "kinetic_energy": "Cl 88%"}, {"frequency_cm-1": -11, "symmetry": "B3u (∥ a)", "relative_intensity": 5, "raman_active": false, "kinetic_energy": "Tl 74%, Cl 16%"}, {"frequency_cm-1": 28, "symmetry": "Au", "relative_intensity": null, "raman_active": false, "kinetic_energy": "Tl 100%"}, {"frequency_cm-1": 29, "symmetry": "B2u (∥ b)", "relative_intensity": 1, "raman_active": false, "kinetic_energy": "Tl 66%"}, {"frequency_cm-1": 31, "symmetry": "B1g", "relative_intensity": null, "raman_active": true, "kinetic_energy": "Tl 83%"}, {"frequency_cm-1": 32, "symmetry": "B3g", "relative_intensity": null, "raman_active": true, "kinetic_energy": "Tl 100%"}, {"frequency_cm-1": 40, "symmetry": "B3u (∥ a)", "relative_intensity": 45, "raman_active": false, "kinetic_energy": "Tl 52%, Cl 21%"}, {"frequency_cm-1": 41, "symmetry": "B2u (∥ b)", "relative_intensity": 11, "raman_active": false, "kinetic_energy": "Tl 86%"}, {"frequency_cm-1": 42, "symmetry": "B2g", "relative_intensity": null, "raman_active": true, "kinetic_energy": "Tl 99%"}, {"frequency_cm-1": 43, "symmetry": "Ag", "relative_intensity": null, "raman_active": true, "kinetic_energy": "Tl 99%"}, {"frequency_cm-1": 45, "symmetry": "B1u (∥ c)", "relative_intensity": 1, "raman_active": false, "kinetic_energy": "Tl 88%"}, {"frequency_cm-1": 45, "symmetry": "B3g", "relative_intensity": null, "raman_active": true, "kinetic_energy": "Tl 99%"}, {"frequency_cm-1": 45, "symmetry": "B1g", "relative_intensity": null, "raman_active": true, "kinetic_energy": "Cl 56%, S 28%, Tl 16%"}, {"frequency_cm-1": 53, "symmetry": "B1u (∥ c)", "relative_intensity": 0, "raman_active": false, "kinetic_energy": "Tl 99%"}, {"frequency_cm-1": 56, "symmetry": "Ag", "relative_intensity": null, "raman_active": true, "kinetic_energy": "Tl 99%"}, {"frequency_cm-1": 58, "symmetry": "B2g", "relative_intensity": null, "raman_active": true, "kinetic_energy": "Cl 68%, S 17%, Nb 15%"}, {"frequency_cm-1": 59, "symmetry": "B2u (∥ b)", "relative_intensity": 6, "raman_active": false, "kinetic_energy": "Tl 64%, Cl 16%"}, {"frequency_cm-1": 69, "symmetry": "B1u (∥ c)", "relative_intensity": 89, "raman_active": false, "kinetic_energy": "Tl 45%, Cl 30%"}, {"frequency_cm-1": 81, "symmetry": "B2u (∥ b)", "relative_intensity": 100, "raman_active": false, "kinetic_energy": "Cl 82%, Tl 17%"}, {"frequency_cm-1": 95, "symmetry": "B3g", "relative_intensity": null, "raman_active": true, "kinetic_energy": "Cl 54%, Nb 30%"}, {"frequency_cm-1": 96, "symmetry": "B1u (∥ c)", "relative_intensity": 11, "raman_active": false, "kinetic_energy": "Cl 88%"}, {"frequency_cm-1": 102, "symmetry": "B2u (∥ b)", "relative_intensity": 21, "raman_active": false, "kinetic_energy": "Cl 84%"}, {"frequency_cm-1": 106, "symmetry": "Au", "relative_intensity": null, "raman_active": false, "kinetic_energy": "Cl 99%"}, {"frequency_cm-1": 109, "symmetry": "B3u (∥ a)", "relative_intensity": 18, "raman_active": false, "kinetic_energy": "Cl 92%"}, {"frequency_cm-1": 127, "symmetry": "B2g", "relative_intensity": null, "raman_active": true, "kinetic_energy": "Cl 97%"}, {"frequency_cm-1": 142, "symmetry": "Ag", "relative_intensity": null, "raman_active": true, "kinetic_energy": "Cl 96%"}, {"frequency_cm-1": 144, "symmetry": "B3g", "relative_intensity": null, "raman_active": true, "kinetic_energy": "Cl 57%, S 23%, Nb 19%"}, {"frequency_cm-1": 147, "symmetry": "B1g", "relative_intensity": null, "raman_active": true, "kinetic_energy": "S 52%, Cl 48%"}, {"frequency_cm-1": 153, "symmetry": "B1u (∥ c)", "relative_intensity": 9, "raman_active": false, "kinetic_energy": "Cl 98%"}, {"frequency_cm-1": 158, "symmetry": "B3u (∥ a)", "relative_intensity": 13, "raman_active": false, "kinetic_energy": "Cl 74%, S 16%"}, {"frequency_cm-1": 162, "symmetry": "Ag", "relative_intensity": null, "raman_active": true, "kinetic_energy": "Cl 85%"}, {"frequency_cm-1": 170, "symmetry": "B2u (∥ b)", "relative_intensity": 52, "raman_active": false, "kinetic_energy": "S 42%, Nb 37%, Cl 20%"}, {"frequency_cm-1": 179, "symmetry": "Au", "relative_intensity": null, "raman_active": false, "kinetic_energy": "Cl 95%"}, {"frequency_cm-1": 182, "symmetry": "B2g", "relative_intensity": null, "raman_active": true, "kinetic_energy": "Cl 45%, S 37%, Nb 18%"}, {"frequency_cm-1": 187, "symmetry": "B1g", "relative_intensity": null, "raman_active": true, "kinetic_energy": "Cl 85%, S 15%"}, {"frequency_cm-1": 190, "symmetry": "B1u (∥ c)", "relative_intensity": 50, "raman_active": false, "kinetic_energy": "Cl 83%"}, {"frequency_cm-1": 195, "symmetry": "B3g", "relative_intensity": null, "raman_active": true, "kinetic_energy": "Cl 85%"}, {"frequency_cm-1": 200, "symmetry": "Ag", "relative_intensity": null, "raman_active": true, "kinetic_energy": "Cl 96%", "motion": "stretches Nb–Cl"}, {"frequency_cm-1": 202, "symmetry": "B2u (∥ b)", "relative_intensity": 3, "raman_active": false, "kinetic_energy": "Cl 77%, S 23%"}, {"frequency_cm-1": 216, "symmetry": "B1u (∥ c)", "relative_intensity": 17, "raman_active": false, "kinetic_energy": "Cl 94%"}, {"frequency_cm-1": 218, "symmetry": "B3g", "relative_intensity": null, "raman_active": true, "kinetic_energy": "Cl 97%"}, {"frequency_cm-1": 221, "symmetry": "B2g", "relative_intensity": null, "raman_active": true, "kinetic_energy": "Cl 86%", "motion": "stretches Nb–Cl"}, {"frequency_cm-1": 226, "symmetry": "B2u (∥ b)", "relative_intensity": 66, "raman_active": false, "kinetic_energy": "Cl 84%", "motion": "stretches Nb–Cl"}, {"frequency_cm-1": 229, "symmetry": "Ag", "relative_intensity": null, "raman_active": true, "kinetic_energy": "Cl 65%, Nb 21%"}, {"frequency_cm-1": 230, "symmetry": "B3u (∥ a)", "relative_intensity": 27, "raman_active": false, "kinetic_energy": "Cl 87%", "motion": "stretches Nb–Cl"}, {"frequency_cm-1": 233, "symmetry": "Au", "relative_intensity": null, "raman_active": false, "kinetic_energy": "S 94%", "motion": "turns S₂ groups"}, {"frequency_cm-1": 266, "symmetry": "B1u (∥ c)", "relative_intensity": 64, "raman_active": false, "kinetic_energy": "Cl 77%, S 20%", "motion": "stretches Nb–Cl"}, {"frequency_cm-1": 283, "symmetry": "B1g", "relative_intensity": null, "raman_active": true, "kinetic_energy": "S 99%", "motion": "turns S₂ groups"}, {"frequency_cm-1": 301, "symmetry": "Ag", "relative_intensity": null, "raman_active": true, "kinetic_energy": "Cl 48%, S 46%", "motion": "stretches Nb–Cl"}, {"frequency_cm-1": 304, "symmetry": "B1u (∥ c)", "relative_intensity": 77, "raman_active": false, "kinetic_energy": "Nb 51%, S 43%", "motion": "stretches Nb–S"}, {"frequency_cm-1": 311, "symmetry": "B3g", "relative_intensity": null, "raman_active": true, "kinetic_energy": "Nb 48%, S 47%", "motion": "stretches Nb–S and Nb–Cl"}, {"frequency_cm-1": 315, "symmetry": "B2g", "relative_intensity": null, "raman_active": true, "kinetic_energy": "Nb 65%, S 30%", "motion": "stretches Nb–S"}, {"frequency_cm-1": 334, "symmetry": "Ag", "relative_intensity": null, "raman_active": true, "kinetic_energy": "Nb 58%, S 33%", "motion": "stretches Nb–S and Nb–Cl"}, {"frequency_cm-1": 344, "symmetry": "B2u (∥ b)", "relative_intensity": 30, "raman_active": false, "kinetic_energy": "S 76%, Nb 23%", "motion": "turns S₂ groups"}, {"frequency_cm-1": 355, "symmetry": "B3u (∥ a)", "relative_intensity": 54, "raman_active": false, "kinetic_energy": "Nb 53%, S 45%", "motion": "stretches Nb–S"}, {"frequency_cm-1": 583, "symmetry": "B3u (∥ a)", "relative_intensity": 33, "raman_active": false, "kinetic_energy": "S 99%", "motion": "stretches S–S"}, {"frequency_cm-1": 595, "symmetry": "Ag", "relative_intensity": null, "raman_active": true, "kinetic_energy": "S 99%", "motion": "stretches S–S"}]}}, "ground_state": {"method": "r²SCAN+rVV10", "program": "dft", "energy_above_hull_meV_per_atom": 0, "magnetic_order": "none"}, "notes_on_the_results": {"notes": ["The second strongest line, at 69 cm⁻¹, is 89% as strong as the strongest, so a small error could make them change places. No line or strength counts as a value, since the structure is unstable.", "The Born charges, as means over directions and each element's atoms, are 1.99 for Tl, 2.41 for Nb, −0.34 for S and −1.49 for Cl. A line's dipole needn't follow from the mean Born charges, since their principal values run from 1.45 to 2.63 for Tl, from −0.91 to 0.21 for S and from −2.03 to −0.87 for Cl.", "An imaginary frequency means that in r²SCAN+rVV10 the crystal would distort along that vibration. Moving the atoms along the vibration at 46i cm⁻¹ would lower the space group to Imm2."]}, "run_times": {"this_property": ["r²SCAN+rVV10 finite-difference Γ-point phonons with their ground state (20 atoms, 32 k-points): 3.5 min on 16 vCPUs (Intel Xeon).", "r²SCAN DFPT permittivity and Born charges with their ground state (20 atoms, 32 k-points, further k-points of its own for the field's response): 29 s on 16 vCPUs (AMD EPYC).", "Together these used 64 vCPU-minutes."]}}